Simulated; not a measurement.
{"formula": "Li5La5Si4N12", "space_group": "P-4b2", "property": "point defect", "of": {"defect": "Si on Li's site", "site": ["Li", "2c", 0, 0.5, 0]}, "method": {"name": "r²SCAN supercell at one k-point, searched from several starting structures in PBEsol, corrected for its size, and set against HSE06's band edges", "program": "VASP 6.6.1, with our DFT code for the band edges and the permittivity, and pydefect 0.10.1 for the correction"}, "notes": ["Charges from +3 to +1 were calculated, in a supercell of 104 atoms whose images lie 11.2 Å apart. There, at one mean-value k-point, away from Γ, VASP relaxed twelve defect structures with PBEsol, and then, with r²SCAN, the best at each charge that the defect held. A relaxation stops, often at its first step in the second functional, once it is predicted to gain under 4 meV more in the first or 8 meV in the second, and that gain is counted. One that runs out of steps may have up to 50 meV left. The size correction (after Kumagai and Oba) uses a static permittivity of 17.3 to 18.5 by axis. Of two sites it is on the one that is lowest at a charge of +3, by 0.93 eV in PBEsol. Its other charges were started only there, and on another site its levels may differ.", "The remaining notes are on the crystal's structure and ground state.", "The gap in r²SCAN is typically 20 to 30% too narrow, by our tests."], "caution": "Some of these results are doubtful; see the notes after them.", "values": {"host_band_gap_eV": 3.54, "stable_charges": [3, 1], "further_charges_may_be_stable": true, "transition_levels": [{"charges": "+3/+1", "above_valence_band_eV": 2.92, "below_conduction_band_eV": 0.62}], "formation_energy_with_fermi_level_at_valence_band_top_eV": {"+3": -5.56, "+1": 0.29}, "formation_energy_with_fermi_level_in_mid_gap_eV": -0.25, "growth_for_these_energies": {"favours_the_defect": "most", "chemical_potentials_from_elements_at_0_K_eV": {"Si": -0.55, "Li": -0.44}, "in_equilibrium_with": ["solid La₅Si₃N₉ from the Materials Project", "solid LiLa₂Si₃ from Alexandria", "solid La₃Si₆N₁₁ from the Materials Project"]}, "opposite_growth": {"chemical_potentials_from_elements_at_0_K_eV": {"Si": -2.89, "Li": -0.42}, "in_equilibrium_with": ["N₂ gas at 1000 K and 1 bar", "solid LaN from our own calculations", "solid Li₅SiN₃ from our own calculations"], "adds_to_formation_energy_eV": 2.36}}, "structure": {"cell": {"a": 11.043, "c": 5.586}, "sites": [["Li", "2c", 0, 0.5, 0], ["Li", "8i", 0.1153, 0.293, 0.1443], ["La", "2d", 0, 0.5, 0.5], ["La", "8i", 0.1178, 0.8773, 0.2672], ["Si", "8i", 0.1105, 0.7323, 0.7628], ["N", "4g", 0.2128, 0.7128, 0], ["N", "4h", 0.1722, 0.6722, 0.5], ["N", "8i", 0.0301, 0.3325, 0.8051], ["N", "8i", 0.1062, 0.8909, 0.734]], "relaxed_in": "r²SCAN", "starting_structure": "a calculated one from the Materials Project"}, "ground_state": {"method": "r²SCAN", "program": "our DFT code", "energy_above_hull_meV_per_atom": 0, "magnetic_order": "none"}, "notes_on_the_results": {"notes": ["Aligned by the mean electrostatic potential, HSE06's valence-band top lies 0.54 eV below r²SCAN's, and its conduction-band bottom 0.11 eV above r²SCAN's, whose gap is 2.89 eV with the supercell's settings. Unless it is said below, a deep level stays put while those edges move, so its depth changes by that edge's shift.", "The level (+3/+1) is where those two charges cross, but the charge +2 may be stable between them, since no state was found that holds its electron, but with a calculated band mass of 1.4 free-electron masses that would be bound too tightly for a hydrogen-like model. The charge of +1 may not be stable at all, since the state at a charge of +2 may lie lower.", "At a charge of +3, it has 4 N at 1.78 Å, where Li had 4 N at 2.17 Å. At a charge of +1, it has 3 N at 1.79 to 1.88 Å, where Li had 4 N at 2.17 Å (of which 1 N is now 2.90 Å away), and lies 0.5 Å off the site.", "Much of the conduction-band bottom lies on La, whose 4f levels r²SCAN misplaces, so the defect's levels are less sure than usual. No run was made at a negative charge, since the search stops where PBEsol shows no level of the defect's own for more electrons, so such a state isn't ruled out.", "These further numbers aren't settled. With a calculated band mass of 1.4 free-electron masses, a hydrogen-like model would bind the electron at a charge of +2 by roughly 0.55 eV, though it doesn't hold for so tight an orbit.", "No charge more negative than +1 was calculated. The defect may rearrange again to take more carriers, so which of those are stable isn't known.", "These numbers aren't settled, and are only for information. With the Fermi level at the valence-band top, the formation energy came out at 3.76 eV at a charge of 0. Counted from the valence-band top, the runs put the level (+1/0) at 3.48 eV.", "N₂ is taken as no richer than at 1000 K and 1 bar, and all else is at 0 K. With the Fermi level less than 1.85 eV above the valence-band top its energy is below zero, so it would form until it had pushed the Fermi level back.", "Only the nearest neighbours are listed, so longer bonds may be left out. HSE06 often makes so wide a gap too narrow, by a few tenths of an eV or, in the widest, by over 2 eV, so levels may lie further from one edge or both than is given, and one just inside the true gap may be missed. The edges' error also passes into the formation energies of charged states, and of those with a shallow or localised carrier."], "on_the_method": {"known_error": "This sort of defect wasn't checked systematically, but donors' levels deeper than 0.1 eV were 0.4 eV from measured ones on average, and anion vacancies' 0.6 eV; formation energies were 0.5 eV off for Schottky and Frenkel pairs, nearly all in halides, and a like calculation of neutral oxygen vacancies was 0.8 eV off."}}, "run_times": {"this_property": ["Our DFT code, r²SCAN single point (52 atoms, 12 k-points): 20 s on 4 vCPUs (Intel Xeon).", "Our DFT code, HSE06 single point with band energies (52 atoms, 12 k-points, bands at 2 k-points): 3.7 min on 32 vCPUs (Intel Xeon).", "Our DFT code, r²SCAN single point with band energies (52 atoms, 32 k-points, bands at 4 k-points): 20 s on 16 vCPUs (Intel Xeon).", "Our DFT code, r²SCAN DFPT Γ-point phonons, permittivity and Born charges with their ground state (52 atoms, 24 k-points, further k-points of its own for the field's response): 1.8 min on 16 vCPUs (AMD EPYC).", "pydefect, finite-size charge corrections, 14 runs: 2 to 3 s each on 4 vCPUs (AMD EPYC), summing to 33 s.", "Its runs, timed or not, include those on the perfect crystal, and any on an element, but not those behind its hull of competing phases."]}}